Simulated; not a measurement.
{"formula": "Ag2HgSiSe3S", "space_group": "Cm", "property": "relaxed structure and formation energy", "method": {"name": "r²SCAN+rVV10", "program": "dft", "known_error": "On compounds with a large volume per atom in our tests, it missed measured formation enthalpies by 0.06 eV per atom and volumes by 1.7% on average. Its competing phases and elements may have used any of our builds. Put on one zero, their energies agreed within 0.13 meV per atom in nine of ten, but about one magnetic run in fifty ended in another state."}, "notes": ["The values with spin–orbit coupling rest on a further run, with no atom moved. All the others leave it out.", "The hull is built from a list of measured and predicted phases of these elements, in the same method. Most of those were relaxed by a learned potential and then loosely by DFT, which in a few left the potential's cell as it was.", "In our tests the cohesive energies of 22 transition metals missed by 0.4 eV per atom on average, and a compound carries its elements' errors in proportion.", "A label such as Se1 counts that element's sites, in the structure's order.", "The formation energy is relative to fcc Ag, solid Hg, diamond Si, trigonal Se and orthorhombic S₈.", "Our list of phases has no other structure of this formula, so none was compared.", "r²SCAN+rVV10 puts Cu's and Ag's filled d levels too high, so such a compound's gap is typically 0.6 to 1.1 eV too narrow, and can close."], "caution": "Some of these results are doubtful; see the notes after them.", "structure": {"cell": {"a": 8.233, "b": 8.092, "c": 7.083, "beta": 124.71}, "sites": [["Ag", "4b", 0, 0.2216, 0], ["Hg", "2a", 0.5828, 0, 0.5001], ["Si", "2a", 1.0372, 0, 0.4786], ["Se", "2a", 0.6978, 0, 0.2221], ["Se", "4b", 0.1248, 0.2211, 0.7218], ["S", "2a", 0.1646, 0, 0.2918]], "relaxed_in": "r²SCAN+rVV10", "before_relaxation": {"source": "a calculated one from the Open Quantum Materials Database", "space_group": "Cm", "cell": {"a": 8.281, "b": 8.362, "c": 7.231, "beta": 124.57}, "sites": [["Ag", "4b", 0, 0.2357, 0], ["Hg", "2a", 0.4985, 0, 0.4939], ["Si", "2a", 0.9968, 0, 0.4784], ["Se", "2a", 0.6562, 0, 0.244], ["Se", "4b", 0.1126, 0.218, 0.7212], ["S", "2a", 0.1021, 0, 0.2658]]}}, "values": {"formation_energy_eV_per_atom": -0.32, "energy_above_hull_meV_per_atom": 42, "cohesive_energy_eV_per_atom": 3.2, "band_gap_eV": 0.63, "gap_is_direct": false, "least_direct_gap_eV": 0.7, "density_g_per_cm3": 6.11, "volume_Å3_per_atom": 24.24, "magnetic_order": "none", "formation_energy_with_spin_orbit_eV_per_atom": -0.319, "band_gap_with_spin_orbit_eV": 0.62, "least_direct_gap_with_spin_orbit_eV": 0.69, "dimensions_of_bonding": 3, "is_polar": true, "nearest_neighbours_Å": {"Si–S": 2.1, "Si–Se": 2.3, "Ag–S": 2.48, "Hg–Se": 2.63}, "neighbours": {"Ag": "1 S at 2.48 Å and 3 Se (1 at 2.59, 1 at 2.69 and 1 at 2.70 Å) [AgSSe₃, with angles of 94 to 128°]", "Hg": "3 Se (1 at 2.63 and 2 at 2.66 Å) and 1 S at 2.87 Å [HgSe₃S, with angles of 91, 116, 117 and 118°]", "Si": "1 S at 2.10 Å and 3 Se (2 at 2.30 and 1 at 2.31 Å) [SiSSe₃ tetrahedron, angles 102 to 115°]", "Se1": "1 Si at 2.31 Å, 1 Hg at 2.63 Å and 2 Ag at 2.70 Å", "Se2": "1 Si at 2.30 Å, 2 Ag at 2.59 and 2.69 Å and 1 Hg at 2.66 Å", "S": "1 Si at 2.10 Å, 2 Ag at 2.48 Å and 1 Hg at 2.87 Å"}, "shortest_distances_of_other_pairs_Å": {"Ag–Ag": 3.59, "Ag–Si": 3.69, "Ag–Hg": 3.7, "Hg–Si": 3.83}, "lowest_mixture_of_other_formulas": [{"formula": "Ag8SiSe6", "space_group": "Pmn2_1", "share_of_atoms": 0.469, "formation_energy_eV_per_atom": -0.23, "structure_is_from": "Alexandria"}, {"formula": "Hg2SiSe4", "space_group": "I-4", "share_of_atoms": 0.219, "formation_energy_eV_per_atom": -0.37, "structure_is_by_analogy": true}, {"formula": "SiS2", "space_group": "P2_1/c", "share_of_atoms": 0.188, "formation_energy_eV_per_atom": -0.753, "structure_is_from": "the Materials Project"}, {"formula": "HgSe", "space_group": "P3_221", "share_of_atoms": 0.125, "formation_energy_eV_per_atom": -0.254, "structure_is_from": "the Materials Project"}], "energy_above_that_mixture_meV_per_atom": 42}, "notes_on_the_results": {"notes": ["DFT reaches this structure both by itself and after a learned potential has taken the relaxation's first steps. No distortion of lower symmetry was looked for, except any that an order of spins or orbitals brings, so the crystal may be unstable against one.", "With a gap as narrow as this crystal's, r²SCAN+rVV10 can put the wrong valley lowest, as it does in Ge.", "The crystal's relaxation moved far from the starting structure.", "Through its 3 Se and 1 S, Ag shares corners with 4 Ag (Ag–S/Se–Ag 93 to 113°), 4 Hg and 4 Si. Through its 3 Se and 1 S, Hg shares corners with 8 Ag and 4 Si. Through its 3 Se and 1 S, Si shares corners with 8 Ag and 4 Hg.", "The SiS₂ in the mixture lies 7 meV per atom below a measured form, which is in space group Ibam (COD 1010272).", "The HgSe in the mixture lies 24 meV per atom below its usual form, which is in space group F-43m (COD 9000047).", "No moments survive from a start with parallel spins.", "The band gap is indirect, from the zone-boundary point k = (1, 0, −0.5) to Γ. The least direct gap lies at Γ. Here k is in the reciprocal axes of the conventional cell."]}, "run_times": {"relaxation_and_ground_state": ["The learned potential PET-MAD, first guess at the structure, which DFT may not use (8 atoms): 14 s on 4 vCPUs (Intel Xeon).", "r²SCAN+rVV10 single point, 5 runs (8 atoms): from 13 s (75 k-points) to 38 s (48 k-points, spin-polarised) on 4 vCPUs, summing to 2.3 min.", "r²SCAN+rVV10 single point (8 atoms, 256 k-points): 11 s on 16 vCPUs (Intel Xeon).", "r²SCAN+rVV10 relaxation, 2 runs (8 atoms): 29 s (48 k-points, 8 steps) and 40 s (100 k-points, 10 steps) on 4 vCPUs.", "r²SCAN+rVV10 single point with band energies, 2 runs (8 atoms, 128 k-points): 32 s (bands at 173 k-points) and 35 s (bands at 10 k-points) on 4 vCPUs (AMD EPYC).", "r²SCAN+rVV10+SOC single point with band energies (8 atoms, 75 k-points, bands at 10 k-points): 8 s on 16 vCPUs (AMD EPYC).", "Together these used 24 vCPU-minutes."]}}